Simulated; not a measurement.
{"formula": "HfMn2Ga4", "space_group": "I4/mmm", "property": "magnetocrystalline anisotropy and orbital moments", "method": {"name": "r²SCAN with spin–orbit coupling, in the projected form, by second variation, summed by tetrahedra", "program": "dft", "known_error": "On 20 ferromagnetic metals in our tests, given their measured structures and orders, it had the measured easy direction for 16 and the anisotropy constant within a factor of two for 10, but another order can reverse its sign. r²SCAN has no unique form for spins that can tilt. On 60 random magnets with small cells, in the DFT code but with smearing, older PAW data and coarser k-meshes, the spin–orbit part in its multicollinear form, which we trust less, differed from the projected form's by a median of 21%, and had the other sign for 6. In the projected form, second variation came within 10% of self-consistent runs for 56 of the 58 of those that had both."}, "notes": ["With so heavy an element, second variation can be a third off a self-consistent result.", "The anisotropy is for 0 K, and includes the dipolar energy. We haven't tested the orbital moments against measurements.", "The remaining notes are on the crystal's structure and ground state.", "r²SCAN can give a metal moments that are too large, or that the real one lacks, and can choose the wrong order."], "caution": "The crystal's structure or ground state is in some doubt; see the notes after the results.", "values": {"anisotropy_constant_MJ_per_m3": 1.37, "anisotropy_energy_meV_per_magnetic_atom": 0.46, "easy_axis": "c", "hard_axis": "[110]", "direction_is_clear_of_the_k_point_error": true, "orbital_moments_μB": {"spins along c": {"Mn": 0.031, "Ga": -0.001}, "spins along [1 −1 0]": {"Mn": 0.025, "Ga": -0.004}}}, "structure": {"cell": {"a": 6.427, "c": 5.191}, "sites": [["Hf", "2a", 0, 0, 0], ["Mn", "4d", 0, 0.5, 0.25], ["Ga", "8h", 0.3039, 0.3039, 0]], "relaxed_in": "r²SCAN", "starting_structure": "a calculated one from the Alexandria database"}, "ground_state": {"method": "r²SCAN", "program": "dft", "energy_above_hull_meV_per_atom": 55, "magnetic_order": "antiferromagnetic"}, "notes_on_the_results": {"notes": ["In the calculated order, spins are parallel out to 2.60 Å, and opposed in half of the Mn–Mn pairs at 4.54 Å and in none at 5.19 Å. The real crystal's pattern can be another.", "Spin–orbit coupling is added to the collinear state by second variation. In r²SCAN the spin moments within atomic spheres are Mn ±3.28; Ga ±0.06 and 0.00 μB.", "The easiest direction is c. Spins along [1 −1 0] cost 0.46 meV per magnetic atom more, and along [110], the hardest, 0.77. The barrier between the first two is K = 1.37 MJ/m³, to within about 0.04 from the k-points and how they are summed. The order has less symmetry than the crystal, and this is for the domain whose spins are reversed by the shortest step along [1 −1 1] and kept by that along [111].", "In meV per magnetic atom, the energy along [1 −1 0] less that along c is made of +0.336 from spin–orbit coupling in second variation with smearing, −0.027 from removing the smearing and +0.149 from the dipolar fields between the atoms (without a sample's shape). Half the change in each element's spin–orbit energy is Hf +0.430, Mn −0.071, Ga +0.000. That splits what two elements cause together equally between them, and would add up to the first part if second order were exact.", "Orbital moments are means over a site's atoms, projected on orthogonalised (Löwdin) atomic orbitals, in second variation, and positive where parallel to the atom's spin.", "The dipolar part is summed over the spin density of the run without spin–orbit coupling. It leaves out each atom's field on itself, taking an atom to be all the points that lie nearest to it. With touching spheres as the atoms, it would be +0.147 meV per magnetic atom, in place of +0.149.", "In its projected form, r²SCAN sees the spin density only along the direction that is being tested, so a tilt of the spins away from that direction has no exchange field.", "The finest k-mesh has 1,568 points. The directions' energies are summed on it by tetrahedra, which have no smearing but converge more slowly with the k-mesh. The density, the spin and orbital moments and the elements' shares have a Gaussian smearing of 0.1 eV. The PAW data and the cutoff, of 528 eV, are the defaults of the DFT code.", "The remaining notes are on the crystal's structure and ground state.", "In its magnetic order, a distortion strains the crystal by up to 0.5% and shifts atoms by up to 0.01 Å, which is averaged out in the structure that is given."]}, "run_times": {"this_property": ["r²SCAN single point (14 atoms, 196 k-points, spin-polarised): 23 s on 8 vCPUs (Intel Xeon).", "NumPy and SciPy, dipolar sum over the spin density: 5 s on 8 vCPUs (Intel Xeon).", "r²SCAN single point with force-theorem magnetic anisotropy, continued from the converged state (14 atoms, 196 k-points, 1,568-point k-mesh for the non-self-consistent bands, spin-polarised): 3.9 min on 8 vCPUs (Intel Xeon).", "Together these used 35 vCPU-minutes."]}}